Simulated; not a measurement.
{"material": "amorphous Ba₄₀Al₃₅Hf₂₅ oxide", "family": "amorphous high-κ oxides", "design": {"base": "Hf", "second": "Ba", "second_percent": 40, "third": "Al", "third_percent": 35, "fourth": null, "fourth_percent": 0, "nitrogen": 0}, "nominal_atomic_percent": {"Al": 14.43, "Ba": 16.49, "Hf": 10.31, "O": 58.76}, "method": "The learned potential PET-MAD-S 1.6 cooled 6 melts of about 97 atoms (starting temperature 4300 to 4500 K) at 95 to 98 K/ps, with its pressure corrected to DFT's, to 45% of their starting temperature, and then to 300 K in a few ps. r²SCAN+rVV10 then relaxed each glass's atoms and volume at 0 K. Springs kept the hot anions from pairing. So fast a quench leaves more disorder than a real glass has, and the composition may really crystallise or unmix. VASP then calculated the cells in r²SCAN+rVV10 at one k-point, without spin. A cell counts as relaxed if no force is over 0.15 eV/Å. A learned potential proposes how the ions follow a strain or a field, and directions in which it slides are pinned. That can leave one cell's modulus a fifth too high. The moduli are Voigt's averages, an upper bound. Neighbours are counted within 1.32 times the cation's usual distance to its three nearest anions, and their means are over the cations. The mean bond length averages each kind of bond's median. The formation energy is from the elements' crystals and molecules, whose runs had their own cutoff and k-meshes, with no correction. The electrons' responses are plain r²SCAN's. The spectrum is of independent electrons on a finer mesh, with the empty bands raised by HSE06's shift. Tauc's line is fitted where α is 30,000 to 200,000 per cm, and no gap is given where it ends well below the cells' lowest transitions. The index is at 633 nm, from ε∞ in a finite field, with that spectrum's dispersion.", "check_against_measurements": {"summary": "Against measurements on dense films and bulk glasses of oxides and oxynitrides, this method's mean error, and its root-mean-square error in a change, were: density 1% low and 5% (45 cases); Young's modulus 18% low and 21% (29 cases); index 1% high and 3% (34 cases); dielectric constant κ 3% low and 37% (76 cases); Tauc gap 13% low and 23% (31 cases, and 1 with no value). Over amorphous materials of all sorts, they were 1% high and 2% for 50 bond lengths, and 1% high and 13% for 53 coordination numbers. No formation energy or thermal conductivity was compared.", "properties": {"density": {"bar": "met", "least_change_taken_as_resolved": "12%"}, "Young's modulus": {"bar": "missed, with an error in a change of 21% (23% among films), against a bar of 11% and 64% for predicting no change", "least_change_taken_as_resolved": "26%"}, "refractive index": {"bar": "missed, with an error in a change of 4.1% among films, against a bar of 3.5% and 19% for predicting no change", "least_change_taken_as_resolved": "7%"}, "dielectric constant κ": {"bar": "missed, with an error in a change of 37% (45% among films), against a bar of 15% and 90% for predicting no change", "least_change_taken_as_resolved": "57%"}, "Tauc gap": {"bar": "missed, with an error in a change of 23%, against a bar of 9% and 39% for predicting no change", "least_change_taken_as_resolved": "26%"}, "mean bond length": {"bar": "missed, with an error in a change of 2.7% among films, against a bar of 2% and 22% for predicting no change", "least_change_taken_as_resolved": "4%"}, "mean coordination number": {"bar": "missed, with an error in a change of 13% (15% among films), against a bar of 10% and 69% for predicting no change", "least_change_taken_as_resolved": "17%"}}}, "density_g_per_cm3": {"mean": 5.503, "standard_error": 0.044, "cells": 6}, "youngs_modulus_gpa": {"mean": 70.263, "standard_error": 2.724, "cells": 6}, "refractive_index": {"mean": 1.803, "standard_error": 0.005, "cells": 4}, "static_dielectric_constant": {"mean": 12.84, "standard_error": 0.413, "cells": 4}, "tauc_gap_ev": {"mean": 5.376, "standard_error": 0.09, "cells": 4}, "mean_coordination": {"mean": 5.629, "standard_error": 0.085, "cells": 6}, "mean_bond_length_angstrom": {"mean": 2.351, "standard_error": 0.011, "cells": 6}, "formation_energy_ev_per_atom": {"mean": -3.36, "standard_error": 0.009, "cells": 6}, "reuss_lower_bound_on_youngs_modulus_gpa": 62.893, "neighbours": {"Al": {"O": {"number": 4.024, "median_distance_angstrom": 1.761}}, "Ba": {"O": {"number": 7.094, "median_distance_angstrom": 2.781}}, "Hf": {"O": {"number": 5.533, "median_distance_angstrom": 2.068}}, "O": {"Al": {"number": 0.988, "median_distance_angstrom": 1.761}, "Ba": {"number": 1.991, "median_distance_angstrom": 2.781}, "Hf": {"number": 0.971, "median_distance_angstrom": 2.068}}}, "spectrum": {"note": "Near and below the gap it includes the defect states that so fast a quench leaves.", "photon_energy_ev": [4.4, 4.9, 5.4, 5.9, 6.4, 6.9, 7.4, 7.9, 8.4], "epsilon_2": [0.0, 0.004, 0.069, 0.217, 0.608, 1.352, 2.28, 3.125, 3.559]}, "notes_on_the_results": {"remarks": ["HSE06's highest filled and lowest empty levels at Γ, which may be a defect's, lie 4.84, 4.44, 4.67, 4.96 eV apart in the cells. It puts the six levels on each side of the gap 1.05 eV further apart, on average, than r²SCAN does.", "Tauc's line is fitted to the cells' mean r²SCAN spectrum of independent electrons, raised by that much, where α is 30,000 to 200,000 cm⁻¹. α first reaches 10,000 cm⁻¹ at 5.45 eV and 100,000 cm⁻¹ at 6.50 eV.", "The cells' own indices are 1.818, 1.796, 1.795, 1.803, and those cells' mean density is 5.515 g/cm³."]}, "run_times": ["melt and quench on the learned potential PET-MAD-S 1.6 (with VASP's single points, to correct its pressure), 6 runs (97 atoms): 7,459 to 11,341 s each on 4 vCPUs (AMD EPYC).", "r²SCAN+rVV10 relaxation in VASP, 6 runs (97 atoms): 380 to 1,898 s each on 16 vCPUs (AMD EPYC, Intel Xeon).", "r²SCAN response to a field in VASP, 4 runs (97 atoms): 1,525 to 2,359 s each on 16 vCPUs (AMD EPYC).", "r²SCAN+rVV10 force constants in VASP, 4 runs (97 atoms): 795 to 1,062 s each on 16 vCPUs (AMD EPYC).", "r²SCAN+rVV10 elastic constants in VASP, 6 runs (97 atoms): 989 to 1,733 s each on 16 vCPUs (AMD EPYC, Intel Xeon).", "HSE06 levels in VASP, 4 runs (97 atoms): 199 to 274 s each on 16 vCPUs (AMD EPYC, Intel Xeon).", "r²SCAN optical spectrum in VASP, 4 runs (97 atoms): 908 to 1,388 s each on 16 vCPUs (AMD EPYC)."]}